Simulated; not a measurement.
{"formula": "ZrO2", "space_group": "P2_1/c", "property": "core-level binding energy in X-ray photoemission", "of": {"line": "O 1s"}, "method": {"name": "HSE06 without the valence electrons' spin–orbit coupling, with a core electron taken out of one atom in a supercell of 48 atoms, and the valence electrons relaxed (ΔSCF)", "program": "dft", "known_error": "In our tests without moments, this calculation in HSE06 missed 25 measured lines of B to Ti by 0.45 eV on average, mostly on the low side."}, "notes": ["The hole leaves the supercell charged. The DFT code adds 0.52 eV for its periodic images, with the electrons' permittivity of 4.6 to 5.0 that it gives in r²SCAN.", "Counted from the valence band's top, an energy tells as much of that top as of the atom's charge, and a spectrum that is counted from the Fermi level would lie higher.", "The sites of O are numbered as the structure lists them, and a value without a site is the mean over its atoms.", "The energies are the calculation's own, with no measured line to set their scale. In the supercell, the DFT code's search for a lower state of the electrons was off. Satellites, vibrations and surfaces are left out.", "The remaining notes are on the crystal's structure and ground state.", "The gap in r²SCAN is typically 20 to 30% too narrow, by our tests."], "structure": {"cell": {"a": 5.154, "b": 5.225, "c": 5.332, "beta": 99.41}, "sites": [["Zr", "4e", 0.2239, 0.0422, 0.2903], ["O", "4e", 0.0503, 0.7427, 0.5222], ["O", "4e", 0.4313, 0.1674, 0.6551]], "relaxed_in": "r²SCAN", "starting_structure": "a measured one from the Crystallography Open Database"}, "values": {"binding_energy_from_the_valence_band_top_eV": 526.51, "binding_energy_from_the_valence_band_top_by_site_eV": {"O1": 526.74, "O2": 526.27}, "counted_from": "the valence band's top"}, "ground_state": {"method": "r²SCAN", "program": "dft", "energy_above_hull_meV_per_atom": 0, "magnetic_order": "none"}, "notes_on_the_results": {"notes": ["The same calculation in plain r²SCAN gives a mean of 527.87 eV. Part of that difference is the core's own, and alike in all of the element's crystals."]}, "run_times": {"this_property": ["HSE06 single point (12 atoms, 32 k-points): 9 s on 16 vCPUs (AMD EPYC).", "r²SCAN DFPT permittivity and Born charges with their ground state (12 atoms, 72 k-points, further k-points of its own for the field's response): 9 s on 16 vCPUs (Intel Xeon).", "pydefect, image-charge correction: 2 s on 4 vCPUs (Intel Xeon).", "HSE06 ΔSCF core-level binding energy from a ground state and a spin-polarised core-hole run, 2 runs (48 atoms, 2×2×2 k-mesh): 15 min each on 16 vCPUs (AMD EPYC).", "r²SCAN single point (12 atoms, 32 k-points): 4 s on 4 vCPUs (AMD EPYC).", "r²SCAN ΔSCF core-level binding energy from a ground state and a spin-polarised core-hole run, 2 runs (48 atoms, 2×2×2 k-mesh): 34 to 36 s each on 16 vCPUs (AMD EPYC).", "Together these used 8.6 vCPU-hours."]}}